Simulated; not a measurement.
{"film": "amorphous In–Ga–Zn oxide (In:Ga:Zn = 10:1:1)", "defect": "an oxygen vacancy", "method": "Plane-wave PAW DFT in VASP 6.6.1, with the potentials In_d, Ga_d_GW, Zn, O and H, at 450 eV, in a periodic amorphous cell of about 72 metal atoms, made self-consistent at the one k-point (¼, ¼, ¼). Each run begins with a rough one in PBEsol, which in a charged cell gives a BRMIX warning, as it starts from neutral atoms. Every run is a single point at a structure that r²SCAN relaxed in our DFT code, in a cell that a learned potential had quenched. A defect's structure is a minimum from a search about one site. It needn't be the lowest there, nor its charge the stable one. The cell has one defect for about 100 O, and a uniform background cancels any charge. Its O are matched to the perfect film's by the least movement, which also names any vacant site, and a distance from the defect is from the nearest of that site and its H. The O K edge is the absorption of X-rays by one O's 1s electron, in the dipole approximation, as the mean of three polarisations. The cell is made self-consistent, without spin, with a whole 1s electron or half of one taken from that O and from the cell, in the meta-GGA r²SCAN or LAK. With that density held, the empty levels are found at four special k-points. A line's energy is its level, plus the cost in total energy of the whole hole in the same functional, plus one constant for each method, which puts crystalline ZnO's highest peak at 537.6 eV, the median of seven published spectra, which span 1.1 eV. Lines are Gaussians, 1 eV wide at half height, and there are no vibrations or excitations of a second electron. Everything is for 528 to 548 eV. The edge is where the cross-section first reaches 0.25 Mb, the mean energy is weighted by it, and a peak is a maximum that stands out by 3% of the highest. An initial-state shift is the depth of r²SCAN's 1s level with no hole, less the mean in the perfect cell. For that, the levels of the half of the atoms that lie furthest from the defect are aligned with the perfect cell's. The O is the hydroxyl's, or at a vacancy the one within 4 Å whose level the vacancy changes most, up or down. It's compared with the O at the same site of the perfect film. A film's spectrum would be the mean over all its O. The initial-state shifts aren't corrected for the charged defect's periodic images or background. In, Ga and Zn count as bonded to O within 2.65, 2.35 and 2.5 Å, and to H within 2.45, 2.2 and 2.25, and H to O within 1.3.", "film's_making": "The film is modelled by 7 cubic, periodic and stoichiometric cells of 177 atoms, with no surface and no hydrogen of their own. A learned potential cooled each from a melt, at 30 K/ps from 1,900 to 700 K, at no pressure. Most compositions were cooled more slowly, but those like this one then tend to crystallise. 1 more of this film's cells was dropped for beginning to crystallise. r²SCAN relaxed the cells to zero pressure, though a cube keeps a shear stress of about 1 GPa, and aged them: it put a vacancy (neutral, and +2) or a proton at each O, or a hydride beside each metal atom, relaxed, undid that and relaxed again, and kept any form that was over 0.04 eV lower with no O–O or metal–metal bond. A wider search can still find lower ones. A sputtered or ALD film isn't made so, and its structure may differ.", "known_errors": "At three sites in r²SCAN with a whole hole, a 3×3×3 mesh in place of the four k-points changed the cross-section by 1% on average, and moved the edge and peaks by at most 0.1 eV, though a faint peak can come or go. No larger cell was tried, and no second code has repeated a spectrum.", "lab_check": "Six measured peaks of crystalline β-Ga₂O₃, In₂O₃ and Mg(OH)₂ were compared with our nearest ones. On the scale that we had fixed beforehand, from the highest peaks of ZnO and MgO, r²SCAN's with a whole hole were 1.0 eV off on average, or 30% of the peaks' spacing, which misses our bar of 15%. That matched different peaks of MgO, so after seeing the spectra we set the scale here on ZnO alone. On it the miss is 0.5 eV (15%) with a whole hole in either functional, which is no fresh test. Half a hole does as well on the oxides, but gives no separate first peak in the hydroxide. The heights weren't checked, and we found no measured spectrum of a film like these or of a defect.", "series": "O K edges: oxygen vacancies in amorphous In–Ga–Zn oxide (In:Ga:Zn = 10:1:1)", "cell": {"name": "cell 1, site 130, from a later search", "atoms_with_no_defect": "In60 Ga6 Zn6 O105", "side_Å": 13.34, "film's_density_g/cm³": 6.57}, "charge": "+2", "metals_about_the_vacant_site_in_the_perfect_film": "In2Zn", "atoms_within_4_Å_of_the_defect_or_described_below,_by_their_numbers_in_this_cell,_xyz_in_Å": "the vacant site: 0.00 0.00 0.00; O 118: 0.13 0.24 1.62; Zn 69: 0.82 -1.53 0.86; In 14: -1.82 0.95 0.84; In 28: 0.53 -0.70 -2.16; O 89: 0.84 -2.37 -0.80; O 109: -1.99 -2.08 0.22; O 149: -2.69 0.68 -1.10; O 82: 2.71 -0.99 1.14; In 50: 2.20 0.84 2.12; O 98: -0.22 1.21 -2.93; O 84: -1.10 2.97 0.65; O 87: 2.58 -0.37 -2.05; O 103: 1.70 2.62 -1.12; O 153: -2.43 -0.38 2.39; O 129: -1.20 -2.08 -2.49; In 3: -0.63 -1.05 3.32; In 11: -3.00 -1.34 -1.57; O 107: 0.79 -2.49 2.54; In 49: -0.95 -3.60 -0.80; O 165: 1.70 2.94 1.84", "O": "atom 118", "is": "the most changed O within 4 Å", "neighbours_(and_how_many_O_each_metal_has)": "Zn at 2.05 Å (4 O), In at 2.21 Å (5 O), In at 2.22 Å (5 O), In at 2.27 Å (5 O)", "from_the_defect_Å": 1.64, "in_the_perfect_film": "In at 2.09 Å (5 O), In at 2.15 Å (5 O), In at 2.18 Å (6 O)", "moved_from_there_Å": 1.35, "initial-state_shift_in_r²SCAN_eV": 0.81, "of_which_the_change_from_the_perfect_film_eV": 0.78, "absorption_in_the_perfect_film": {"cross-section_in_Mb_at_every_0.5_eV_from_528_eV": {"r²SCAN, whole hole": "0.00 0.00 0.00 0.00 0.02 0.07 0.17 0.38 0.70 1.02 1.14 1.00 0.78 0.61 0.54 0.49 0.49 0.53 0.55 0.58 0.59 0.57 0.57 0.58 0.61 0.55 0.40 0.34 0.32 0.32 0.34 0.34 0.32 0.33 0.37 0.41 0.44 0.45 0.45 0.45 0.46", "r²SCAN, half a hole": "0.00 0.00 0.00 0.02 0.05 0.12 0.24 0.42 0.69 1.00 1.17 1.14 1.01 0.82 0.65 0.60 0.63 0.66 0.68 0.69 0.67 0.68 0.69 0.76 0.80 0.64 0.49 0.43 0.40 0.40 0.39 0.37 0.38 0.40 0.43 0.45 0.47 0.47 0.48 0.50 0.51", "LAK, whole hole": "0.00 0.00 0.00 0.00 0.02 0.07 0.18 0.39 0.72 1.01 1.09 0.96 0.77 0.64 0.58 0.51 0.48 0.51 0.52 0.54 0.55 0.54 0.54 0.54 0.57 0.53 0.40 0.34 0.33 0.33 0.34 0.34 0.32 0.33 0.36 0.40 0.43 0.44 0.45 0.45 0.45"}, "peaks_in_eV_(and_Mb)": {"r²SCAN, whole hole": "532.9 (1.14), 540.0 (0.61)", "r²SCAN, half a hole": "533.1 (1.18), 539.8 (0.81)", "LAK, whole hole": "532.9 (1.09), 540.1 (0.57)"}, "edge_eV": {"r²SCAN, whole hole": 531.22, "r²SCAN, half a hole": 531.05, "LAK, whole hole": 531.2}, "mean_energy_eV": {"r²SCAN, whole hole": 538.32, "r²SCAN, half a hole": 538.31, "LAK, whole hole": 538.3}}, "absorption_with_the_defect": {"cross-section_in_Mb_at_every_0.5_eV_from_528_eV": {"r²SCAN, whole hole": "0.00 0.00 0.00 0.00 0.00 0.02 0.10 0.36 0.73 1.07 1.20 0.95 0.73 0.69 0.68 0.59 0.46 0.43 0.52 0.60 0.70 0.78 0.68 0.53 0.49 0.51 0.51 0.45 0.39 0.39 0.41 0.40 0.36 0.33 0.30 0.31 0.34 0.36 0.37 0.38 0.42", "r²SCAN, half a hole": "0.00 0.00 0.00 0.00 0.02 0.07 0.21 0.44 0.74 1.07 1.19 1.12 0.95 0.83 0.79 0.70 0.59 0.60 0.62 0.70 0.86 0.90 0.77 0.68 0.67 0.68 0.62 0.53 0.51 0.51 0.49 0.46 0.41 0.37 0.35 0.37 0.40 0.39 0.40 0.47 0.46", "LAK, whole hole": "0.00 0.00 0.00 0.00 0.00 0.03 0.14 0.45 0.78 1.07 1.13 0.86 0.69 0.67 0.67 0.58 0.46 0.42 0.49 0.57 0.66 0.74 0.64 0.51 0.47 0.49 0.49 0.44 0.38 0.38 0.40 0.40 0.36 0.32 0.30 0.31 0.34 0.37 0.38 0.39 0.41"}, "peaks_in_eV_(and_Mb)": {"r²SCAN, whole hole": "532.9 (1.21), 538.5 (0.78)", "r²SCAN, half a hole": "533.0 (1.19), 538.3 (0.91)", "LAK, whole hole": "532.8 (1.16), 538.5 (0.74)"}, "edge_eV": {"r²SCAN, whole hole": 531.33, "r²SCAN, half a hole": 531.09, "LAK, whole hole": 531.21}, "mean_energy_eV": {"r²SCAN, whole hole": 538.19, "r²SCAN, half a hole": 538.25, "LAK, whole hole": 538.17}}, "change_from_the_perfect_film_eV": {"edge": {"r²SCAN, whole hole": 0.11, "r²SCAN, half a hole": 0.04, "LAK, whole hole": 0.01}, "mean energy": {"r²SCAN, whole hole": -0.13, "r²SCAN, half a hole": -0.06, "LAK, whole hole": -0.13}}, "run_times": ["r²SCAN ground state, with core levels and field gradients, in VASP, 2 runs (176 to 177 atoms): 693 to 807 s each on 16 vCPUs (AMD EPYC).", "r²SCAN single point with a core hole, and its absorption at that density, in VASP, 2 runs (176 to 177 atoms): 1,686 to 2,405 s each on 16 vCPUs (Intel Xeon).", "r²SCAN single point with half a core hole, and its absorption at that density, in VASP, 2 runs (176 to 177 atoms): 2,294 to 2,726 s each on 16 vCPUs (AMD EPYC, Intel Xeon).", "LAK single point with a core hole, and its absorption at that density, in VASP, 2 runs (176 to 177 atoms): 3,035 to 3,287 s each on 16 vCPUs (AMD EPYC, Intel Xeon).", "LAK ground state, with core levels and field gradients, in VASP, 2 runs (176 to 177 atoms): 907 to 925 s each on 16 vCPUs (AMD EPYC, Intel Xeon)."]}